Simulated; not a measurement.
{"title": "HF breaking the Ge–Ge chain bond of (*Ge)(*GeH)GeF₂, with a second HF as the proton's relay, on Ge(110), with one H on each top Ge atom (after 1 HF)", "sort": "cleavage of a chain bond", "process": "chemical etching, by neutral molecules or atoms in a vacuum, with no ions, light or solvent", "equation": "(*Ge)(*GeH)GeF₂ + HF(g) + HF(g) → (*Ge)GeF₃ + *GeH₂ + HF(g)", "notation": "A star marks an atom that is bound to the rest of the solid, a dot a dangling bond, and (g) one molecule or atom in the gas.", "surface": "Ge(110), with one H on each top Ge atom. On the reacting Ge atom, F took the place of H. The surface had already been through (*Ge)(*GeH)₂GeF + HF(g) → (*Ge)(*GeH)GeF₂ + *GeH₂. Each earlier step gave the lowest such product that a search found, whatever its barrier.", "molecules": ["HF, hydrogen fluoride"], "series": [{"series": "A molecule breaks one of a surface atom's bonds (the etchant: HF; the surface: Ge(110), with one H on each top Ge atom; the site: 1; the bond: to *GeH (a chain bond); the atom's end groups: F₂; the atom's bonds to the solid: 2; the earlier steps: 1 × HF)", "what_changes": "the proton's relay", "here": "HF"}, {"series": "A molecule breaks one of a surface atom's bonds (the etchant: HF; the proton's relay: HF; the surface: Ge(110), with one H on each top Ge atom; the site: 1; the atom's end groups: F₂; the atom's bonds to the solid: 2; the earlier steps: 1 × HF; the kind of bond: one to the solid)", "what_changes": "the bond", "here": "to *GeH (a chain bond)"}, {"series": "A molecule breaks one of a surface atom's bonds (the etchant: HF; the proton's relay: HF; the atom's end groups: F₂; the atom's bonds to the solid: 2; the earlier steps: 1 × HF; the kind of bond: one to the solid)", "what_changes": "the surface and its site, and where an atom has unlike bonds the one that breaks", "here": "Ge(110), with one H on each top Ge atom; site 1; (*Ge)(*GeH)GeF₂; bond to *GeH (a chain bond)"}, {"series": "A molecule breaks one of a surface atom's bonds (the etchant: HF; the proton's relay: HF; the surface: Ge(110), with one H on each top Ge atom; the site: 1; the atom's end groups at first: F; the kind of bond: one to the solid; the earlier steps' gas: HF)", "what_changes": "the number of earlier steps on that atom, and where an atom has unlike bonds the one that breaks", "here": "1, (*Ge)(*GeH)GeF₂, bond to *GeH (a chain bond)"}], "method": {"slab": "The slab was cut from the bulk crystal, with 5 atomic layers and an H-capped back. The lowest layer and its H are held. For this record DFT relaxed all but the 24 held atoms of the slab's 86 (Ge₆₀H₂₄F₂), in a periodic cell of 12.00 by 11.31 Å at 90° (1.36 nm²) that is 25 Å high. The cell's sides and the held atoms' places were set beforehand, with our DFT code, another plane-wave PAW code.", "dft": "Plane-wave PAW DFT in VASP 6.6.1, with a cutoff of 500 eV, a 2×2 mesh of k-points shifted from Γ by 0.5 and 0.5 of a step, Gaussian smearing of 0.01 eV and a dipole correction. Each gas is one molecule in a box, at the same cutoff. The PAW datasets are VASP's F_GW_new, Ge_GW, Ge_d and H_GW, whose projectors are applied in real space on slabs. Of an element's two, the one with the d shell as valence is for its atoms in the bonds that the search named, those that leave, those bound to N, O or F before the step, and a gas's. Structures were converged on r²SCAN+rVV10's own forces, to 0.045 eV/Å unless a doubt says otherwise, by our optimiser, in which a learned potential only chooses the next point. Each energy is then a single point from a fresh start, with its total moment held at a whole number. Where a closed shell on a slab had orbitals that polarise easily, or a narrow gap, a start with opposed moments was tried too, and a triplet if that won, if the gap was narrow or, in r²SCAN+rVV10, if one atom had filled and empty levels close together. A molecule with a small gap was tried at other total moments. Other methods began from r²SCAN+rVV10's moments, and on a slab kept an open shell's total. The lowest state is given, and that search can miss a lower one. The values in HSE06-D3(BJ), rev-vdW-DF2 and RPBE are such single points on r²SCAN+rVV10's structures, and not those methods' own minima or saddles. RPBE has no dispersion term, so can put a state that dispersion binds, as it does a large adsorbed molecule, far too high. Short launches in RPBE start each run, seed its spins, and print the charges of r²SCAN+rVV10's orbitals, which they then hold still. Their energies and forces, of which VASP can warn, aren't used. HSE06's exact exchange is on VASP's coarser grid (PRECFOCK = Fast), which by an estimate puts about 1% of such cases off by 0.02 to 0.05 eV, or over 10% of a small value.", "search": "Paths were searched with the potential PET-MAD (PET-MAD-S 1.6, learned from r²SCAN without spin), with D3(BJ) added. From 1 choice of reacting atoms it relaxed 179 poses with the bonds half made, tried to climb from 26 of them to saddles, and drove the bonds from 16 other starts, and found 19 paths, repeats included. 2 of the lowest paths were then tried in DFT. The record gives one that runs downhill from the gas if there is one, and otherwise the lowest, preferring those without side reactions. Each saddle has a negative curvature in DFT, and was followed down on both sides. A lower path, or another reaction altogether, may exist. Any barrier between the gas and the path's start wasn't searched for in DFT. Beside those counts, a second search from 40 new starts, with another learned potential, offered DFT one further path. The lowest product was also sought by a second search, from new starts.", "clusters": "A value “on a cluster” is the slab's in HSE06-D3(BJ), plus the named method's less HSE06-D3(BJ)'s on H16F4Ge6, which is cut from each structure around the reacting atoms, with H on its 10 cut bonds. A gas is its own cluster. Those runs are PySCF's, all-electron and scalar-relativistic (X2C), with density fitting and no counterpoise correction. The functionals are in x2c-TZVPPall with added diffuse functions, and the VV10 and rVV10 terms are evaluated on densities that were converged without them. Whatever the cluster leaves out, such as most of a molecule's binding by dispersion, stays the hybrid's. As a test of the cut, the change from r²SCAN+rVV10 to HSE06-D3(BJ) in the barrier differs by 0.03 eV between cluster and slab, or 2% of that value. In six steps of deposition, ωB97M-V's values on a cluster lay a mean 0.07 eV (6%) from its values on the whole slab in our DFT code, mostly binding more, and 0.19 eV (25%) for one adsorption.", "zero_point_terms": "They are harmonic, from the vibrations of 13 atoms at and around the reacting bonds, with all the others held. DFT's are from central differences of 0.03 Å, which soften the turning of an X–H, so that a free H₂'s or HF's reads up to about 200i cm⁻¹. "}, "known_errors": ["Where 17 saddles from the same search were set against experiments, mostly for small molecules on silicon and metals, r²SCAN+rVV10's energy from the gas was off by 0.38 eV on average (70% of their mean size), and too low in 16. Against seven measured activation energies of eliminations from silanes, halodisilanes and germanes in the gas, r²SCAN+rVV10 with zero-point terms was off by 0.18 eV on average (8%), and missed our mark on the changes between like reactions (0.28 eV off, or about 100% of their mean size). On those molecules ωB97M-V (7%) and CCSD(T) (5%) met our marks. The highest step of one atom's removal didn't predict the measured activation energies of eight whole etches of Si and SiO₂, and missed our mark. Three of those, all by halogens or their atoms, had a stage for which no path to a stable product was found, and the other five were off by 0.8 eV on average (about 80%). These checks, and any counts of repeated searches, are from calculations in our DFT code, another code. The quickest 26 of 28 steps that were searched afresh in both codes had the same sort of outcome, though in one a search found only a part of the path. Their r²SCAN+rVV10 barriers and other energies differed by a mean 0.018 eV (under 2%), and by at most 0.05 eV but for two reaction energies (0.13 and 0.28 eV), whose searches probably found different products. The other 2 weren't compared.", "In a random 44 steps with a whole barrier, a harder search from another seed moved that by a mean 0.04 eV (3%), and lowered no highest saddle by over 0.05 eV, but in two it found only a barrier 0.3 or 0.5 eV (5 or 48%) higher. Of eight with a partial or stray path, it lowered one by 1.05 eV (75% of those barriers' mean). Of 11 with no barrier, it gave a saddle in one. ", "Energies are electronic ones, extrapolated to no smearing, with no zero-point, thermal or entropy terms and no spin–orbit coupling. They hold for this slab and coverage, and the slab's size wasn't varied for this case.", "A surface that earlier steps prepared may not be in its lowest form. ", "An earlier step can leave the site far uphill, by up to 4 eV on diamond and SiC and about 1 eV on H-ended (110) faces of Si and Ge. The next step can relieve that strain, which may then be half or more of its reaction energy."], "reacting_bonds": {"mechanism_searched": "The reacting Ge atom gains F, and the Ge atom from which it parts gains H. The proton goes by way of a second HF, which takes it and gives up one of its own.", "site_and_mechanism": "by a relay", "bonds_to_form": ["Ge49–F87", "F89–H88", "Ge57–H90"], "bonds_to_break": ["F87–H88", "F89–H90", "Ge49–Ge57"]}, "outcome": "One saddle was found on the path.", "values": [{"quantity": "barrier", "definition": "The energy of the saddle less that of the adsorbed complex. The path itself starts 0.37 eV above the latter, and no barrier between those two was calculated.", "eV": {"r²SCAN+rVV10": 1.82, "HSE06-D3(BJ)": 2.13, "rev-vdW-DF2": 1.73, "RPBE": 2.07, "ωB97M-V on a cluster": 2.34}, "agreement": "The slab's 3 methods with dispersion span 0.40 eV, or 22% of r²SCAN+rVV10's value.", "zero_point_term_to_add_eV": {"r²SCAN+rVV10": -0.18}}, {"quantity": "saddle's energy from the gas", "definition": "The energy of the saddle less that of the reactants apart. It's negative where the saddle lies below the gas's level.", "eV": {"r²SCAN+rVV10": 0.92, "HSE06-D3(BJ)": 1.36, "rev-vdW-DF2": 0.92, "RPBE": 1.66, "ωB97M-V on a cluster": 1.59}, "agreement": "The slab's 3 methods with dispersion agree on the sign, and span 0.44 eV, or 48% of r²SCAN+rVV10's value. RPBE, without dispersion, has the same sign as r²SCAN+rVV10.", "zero_point_term_to_add_eV": {"r²SCAN+rVV10": -0.02}}, {"quantity": "reverse barrier", "definition": "The energy of the saddle less that of the path's end.", "eV": {"r²SCAN+rVV10": 1.13, "HSE06-D3(BJ)": 1.32, "rev-vdW-DF2": 0.92, "RPBE": 1.01, "ωB97M-V on a cluster": 1.55}, "agreement": "The slab's 3 methods with dispersion span 0.40 eV, or 35% of r²SCAN+rVV10's value.", "zero_point_term_to_add_eV": {"r²SCAN+rVV10": -0.1}}, {"quantity": "adsorption energy", "definition": "The energy of the adsorbed complex less that of the reactants apart. It's negative where the gas binds, before it reacts. Only places near the reacting sites were searched.", "eV": {"r²SCAN+rVV10": -0.9, "HSE06-D3(BJ)": -0.77, "rev-vdW-DF2": -0.81, "RPBE": -0.41, "ωB97M-V on a cluster": -0.75}, "agreement": "The slab's 3 methods with dispersion agree on the sign, and span 0.13 eV, or 14% of r²SCAN+rVV10's value. RPBE, without dispersion, has the same sign as r²SCAN+rVV10.", "zero_point_term_to_add_eV": {"r²SCAN+rVV10": 0.16}}, {"quantity": "reaction energy", "definition": "The energy of the products apart less that of the reactants apart. It's negative where the step releases energy. The surface after was relaxed from this path's end, and may not be in its lowest form.", "eV": {"r²SCAN+rVV10": 0.23, "HSE06-D3(BJ)": 0.42, "rev-vdW-DF2": 0.42, "RPBE": 0.84, "ωB97M-V on a cluster": 0.39}, "agreement": "The slab's 3 methods with dispersion agree on the sign, and span 0.19 eV, or 83% of r²SCAN+rVV10's value. RPBE, without dispersion, has the same sign as r²SCAN+rVV10.", "zero_point_term_to_add_eV": {"r²SCAN+rVV10": 0.02}}, {"quantity": "reaction energy to the lowest product found", "definition": "The same equation's energy, to the lowest product of a separate search over sites and conformers, which a learned potential proposed and DFT relaxed. No path to that product was calculated. This case's series take this value. Its route or site: by a relay. In it Ge49 is bonded to F85, F87, F84 and Ge45; Ge57 is bonded to H90, H80, Ge40 and Ge51; F87 is bonded to Ge49; H90 is bonded to Ge57.", "eV": {"r²SCAN+rVV10": 0.01, "HSE06-D3(BJ)": 0.19, "rev-vdW-DF2": 0.16, "RPBE": 0.63}, "agreement": "The slab's 3 methods with dispersion agree on the sign, and span 0.18 eV."}, {"quantity": "reaction energy before anything leaves", "definition": "The energy of the path's end less that of the reactants apart.", "eV": {"r²SCAN+rVV10": -0.21, "HSE06-D3(BJ)": 0.04, "rev-vdW-DF2": 0.01, "RPBE": 0.65, "ωB97M-V on a cluster": 0.04}, "agreement": "The slab's 3 methods with dispersion disagree on the sign, and span 0.25 eV, or 119% of r²SCAN+rVV10's value. RPBE, without dispersion, has the opposite sign to r²SCAN+rVV10. ωB97M-V on a cluster has the opposite sign to r²SCAN+rVV10.", "zero_point_term_to_add_eV": {"r²SCAN+rVV10": 0.08}}, {"quantity": "desorption energy of what leaves", "definition": "The energy of the products apart less that of the path's end. It includes the surface's relaxation afterwards, and no barrier to it was searched for. In r²SCAN+rVV10 its surface after the step lies 0.22 eV above the lowest product found, so a better way to the gas may need up to that much less.", "eV": {"r²SCAN+rVV10": 0.44, "HSE06-D3(BJ)": 0.38, "rev-vdW-DF2": 0.41, "RPBE": 0.19, "ωB97M-V on a cluster": 0.35}, "agreement": "The slab's 3 methods with dispersion agree on the sign, and span 0.06 eV, or 14% of r²SCAN+rVV10's value. RPBE, without dispersion, has the same sign as r²SCAN+rVV10.", "zero_point_term_to_add_eV": {"r²SCAN+rVV10": -0.06}}], "rate_constants": {"about": "log₁₀ of rates in s⁻¹ over one saddle at one site, by harmonic transition-state theory. Each takes its method's energies, and r²SCAN+rVV10's quantum vibrations of the atoms that the zero-point terms cover, with those under 50 cm⁻¹ raised to that. The spread is that of the methods with dispersion. It isn't the whole error, since tunnelling, other paths, anharmonic motion and the other atoms' entropy are left out. None is given where a barrier is too low for the theory, or from a molecule that the method binds by under 3kT. They haven't been checked against measurements, and aren't rates of growth or etching.", "tables": [{"of": "From the adsorbed complex over the saddle. The molecule can desorb instead, so this doesn't rank gases by how readily they react.", "rates": [{"celsius": 25, "log10_per_second": {"r²SCAN+rVV10": -15.8, "HSE06-D3(BJ)": -21.1, "rev-vdW-DF2": -14.3, "RPBE": -20.0, "ωB97M-V on a cluster": -24.6}, "spread_in_decades": 10.3}, {"celsius": 250, "log10_per_second": {"r²SCAN+rVV10": -4.0, "HSE06-D3(BJ)": -7.0, "rev-vdW-DF2": -3.1, "RPBE": -6.4, "ωB97M-V on a cluster": -9.0}, "spread_in_decades": 5.9}, {"celsius": 600, "log10_per_second": {"r²SCAN+rVV10": 2.3, "HSE06-D3(BJ)": 0.5, "rev-vdW-DF2": 2.8, "RPBE": 0.8, "ωB97M-V on a cluster": -0.7}, "spread_in_decades": 3.5}]}, {"of": "Backwards from the path's end over the saddle. The molecule can desorb instead, so this doesn't rank gases by how readily they react.", "rates": [{"celsius": 25, "log10_per_second": {"r²SCAN+rVV10": -5.4, "HSE06-D3(BJ)": -8.6, "rev-vdW-DF2": -1.7, "RPBE": -3.4, "ωB97M-V on a cluster": -12.4}, "spread_in_decades": 10.7}, {"celsius": 250, "log10_per_second": {"r²SCAN+rVV10": 2.0, "HSE06-D3(BJ)": 0.2, "rev-vdW-DF2": 4.1, "RPBE": null, "ωB97M-V on a cluster": -2.0}, "spread_in_decades": 6.1}, {"celsius": 600, "log10_per_second": {"r²SCAN+rVV10": 5.9, "HSE06-D3(BJ)": 4.9, "rev-vdW-DF2": 7.2, "RPBE": null, "ωB97M-V on a cluster": 3.5}, "spread_in_decades": 3.7}]}]}, "states": {"about": "All of these are r²SCAN+rVV10's, unless a key names another method. An atom's number is its place in the cell, and a bonded neighbour is any atom within about 1.3 times the sum of the covalent radii, which at a saddle can be a mere contact. Energies count from the surface before the step, with any arriving gas far away. An imaginary wavenumber is from DFT's curvature along a direction that the optimiser's model gave, so its size is roughly a lower limit. Stiff vibrations are the harmonic ones above 1300 cm⁻¹, of the atoms around the reacting bonds alone. A slab's gap and edges are those of the whole thin slab at its k-points, surface states and underside included, so they aren't the material's own. Those points omit Γ, so they can overstate even the slab's gap, and serve only to compare states. Where a molecule has no bound empty level, its LUMO is a state of its box. The dipole is the whole cell's, and is positive where its positive end is on top. Bader's charges are left out where their basins were doubtful, and on a slab with covalent bonds between like atoms, where their signs can mislead. Hirshfeld's are on another scale, and are usually several times smaller. ", "in_order": [{"state": "the surface before the step", "is": "a minimum", "lengths_Å": {"Ge49–Ge57": 2.45}, "stiff_vibrations_per_cm": [2061, 2102], "bonded_neighbours_Å": {"Ge49": "F85 1.76, F84 1.77, Ge45 2.45, Ge57 2.45", "Ge57": "H80 1.54, Ge51 2.45, Ge40 2.45, Ge49 2.45"}, "hirshfeld_charges_e": {"Ge49": 0.33, "Ge57": 0.07}, "gap_eV": {"r²SCAN+rVV10": 2.04, "HSE06-D3(BJ)": 2.4}, "band_edges_from_the_vacuum_eV": {"r²SCAN+rVV10": {"highest_filled": -5.24, "lowest_empty": -3.19}, "HSE06-D3(BJ)": {"highest_filled": -5.41, "lowest_empty": -3.01}}, "dipole_e_Å": -0.22}, {"state": "the first arriving gas", "is": "a molecule of HF", "lengths_Å": {"F87–H88": 0.92}, "stiff_vibrations_per_cm": [4055], "bonded_neighbours_Å": {"F87": "H88 0.92", "H88": "F87 0.92"}, "hirshfeld_charges_e": {"F87": -0.22, "H88": 0.22}, "homo_lumo_gap_eV": {"r²SCAN+rVV10": 9.72, "HSE06-D3(BJ)": 10.73}}, {"state": "the second arriving gas", "is": "a molecule of HF", "lengths_Å": {"F89–H90": 0.92}, "stiff_vibrations_per_cm": [4055], "bonded_neighbours_Å": {"F89": "H90 0.92", "H90": "F89 0.92"}, "hirshfeld_charges_e": {"F89": -0.22, "H90": 0.22}, "homo_lumo_gap_eV": {"r²SCAN+rVV10": 9.72, "HSE06-D3(BJ)": 10.73}}, {"state": "the adsorbed complex", "is": "a minimum off the path, the lowest that was found with the gas whole, which may lie at another site", "energy_eV": -0.9, "lengths_Å": {"F89–H88": 2.74, "F87–H88": 0.95, "F89–H90": 0.94, "H88–F85": 1.56, "F87–F85": 2.5}, "stiff_vibrations_per_cm": [2097, 2126, 3355, 3579], "bonded_neighbours_Å": {"F85": "Ge49 1.82", "F87": "H88 0.95", "H88": "F87 0.95", "F89": "H90 0.94", "H90": "F89 0.94"}, "hirshfeld_charges_e": {"F85": -0.18, "F87": -0.17, "H88": 0.14, "F89": -0.22, "H90": 0.14}, "gap_eV": {"r²SCAN+rVV10": 1.99, "HSE06-D3(BJ)": 2.36}, "dipole_e_Å": -0.52}, {"state": "the path's start", "is": "a minimum", "energy_eV": -0.53, "lengths_Å": {"Ge49–F87": 2.99, "F89–H88": 1.71, "Ge57–H90": 3.79, "F87–H88": 0.94, "F89–H90": 0.94, "Ge49–Ge57": 2.46}}, {"state": "the saddle", "is": "a saddle", "energy_eV": 0.92, "lengths_Å": {"Ge49–F87": 2.0, "F89–H88": 1.17, "Ge57–H90": 1.76, "F87–H88": 1.1, "F89–H90": 1.22, "Ge49–Ge57": 3.03}, "angles_deg": {"H88–F87–Ge49": 113, "Ge57–Ge49–F87": 89, "F87–H88–F89": 165, "H90–F89–H88": 88, "F89–H90–Ge57": 165, "Ge49–Ge57–H90": 64}, "imaginary_wavenumber_per_cm": 1048, "stiff_vibrations_per_cm": [1471, 1895, 1963, 2101], "bonded_neighbours_Å": {"Ge49": "F84 1.76, F85 1.77, F87 2.00, H86 1.88, Ge45 2.59, Ge57 3.03", "Ge57": "H80 1.56, H90 1.76, Ge51 2.42, Ge40 2.44, Ge49 3.03", "F87": "H88 1.10, Ge49 2.00", "H88": "F87 1.10, F89 1.17", "F89": "H88 1.17, H90 1.22", "H90": "F89 1.22, Ge57 1.76"}, "hirshfeld_charges_e": {"Ge49": 0.4, "Ge57": 0.02, "F87": -0.15, "H88": 0.12, "F89": -0.14, "H90": 0.04}, "gap_eV": {"r²SCAN+rVV10": 1.05, "HSE06-D3(BJ)": 1.39}, "dipole_e_Å": -0.37, "other_bonds_since_the_reactants": "Ge49–H86 formed"}, {"state": "the path's end", "is": "a minimum", "energy_eV": -0.21, "lengths_Å": {"Ge49–F87": 1.8, "F89–H88": 0.94, "Ge57–H90": 1.54, "F87–H88": 1.58, "F89–H90": 3.26, "Ge49–Ge57": 3.37}, "stiff_vibrations_per_cm": [2048, 2110, 2121, 3566], "bonded_neighbours_Å": {"Ge49": "F84 1.76, F85 1.76, F87 1.80, H86 1.92, H90 1.96, Ge45 2.54", "Ge57": "H80 1.53, H90 1.54, Ge51 2.40, Ge40 2.41", "F87": "Ge49 1.80", "H88": "F89 0.94", "F89": "H88 0.94", "H90": "Ge57 1.54, Ge49 1.96"}, "hirshfeld_charges_e": {"Ge49": 0.44, "Ge57": 0.13, "F87": -0.19, "H88": 0.13, "F89": -0.22, "H90": -0.08}, "gap_eV": {"r²SCAN+rVV10": 1.58, "HSE06-D3(BJ)": 1.96}, "dipole_e_Å": -0.59, "other_bonds_since_the_reactants": "Ge49–H86 and Ge49–H90 formed"}, {"state": "the surface after the step", "is": "a minimum", "lengths_Å": {"Ge49–F87": 1.76, "Ge57–H90": 1.54, "Ge49–Ge57": 3.3}, "stiff_vibrations_per_cm": [2061, 2113, 2118], "bonded_neighbours_Å": {"Ge49": "F87 1.76, F84 1.76, F85 1.76, H86 1.95, Ge45 2.53", "Ge57": "H80 1.53, H90 1.54, Ge51 2.40, Ge40 2.41", "F87": "Ge49 1.76", "H90": "Ge57 1.54"}, "hirshfeld_charges_e": {"Ge49": 0.44, "Ge57": 0.13, "F87": -0.24, "H90": -0.08}, "gap_eV": {"r²SCAN+rVV10": 1.78, "HSE06-D3(BJ)": 2.16}, "band_edges_from_the_vacuum_eV": {"r²SCAN+rVV10": {"highest_filled": -5.5, "lowest_empty": -3.71}, "HSE06-D3(BJ)": {"highest_filled": -5.67, "lowest_empty": -3.51}}, "dipole_e_Å": -0.42, "other_bonds_since_the_reactants": "Ge49–H86 formed"}, {"state": "the leaving gas", "is": "a molecule of HF", "lengths_Å": {"F89–H88": 0.92}, "stiff_vibrations_per_cm": [4058], "bonded_neighbours_Å": {"H88": "F89 0.92", "F89": "H88 0.92"}, "hirshfeld_charges_e": {"H88": 0.22, "F89": -0.22}, "homo_lumo_gap_eV": {"r²SCAN+rVV10": 9.71, "HSE06-D3(BJ)": 10.73}}]}, "structures": {"about": "Positions in Å of the reacting groups and the atoms that hold them, with the vacuum along +z. The minima and saddles are r²SCAN+rVV10's. The slab is periodic in its plane, so two bonded atoms may be printed a cell apart.", "the path's start": "Ge40 7.97 4.23 13.22; Ge45 6.02 -0.07 13.20; Ge49 6.43 1.04 15.35; Ge51 10.03 1.47 15.25; Ge57 8.04 2.89 15.27; H80 8.01 3.85 16.47; F84 7.49 -0.12 16.15; F85 5.02 0.70 16.35; H86 5.07 3.04 15.96; F87 6.92 2.03 18.12; H88 6.51 2.86 18.24; F89 5.81 4.42 18.31; H90 5.87 4.99 17.57", "the saddle": "Ge40 7.99 4.22 13.23; Ge45 6.06 -0.04 13.26; Ge49 6.11 0.89 15.68; Ge51 9.98 1.40 15.22; Ge57 8.20 3.05 15.35; H80 9.03 4.12 16.14; F84 7.37 -0.06 16.44; F85 4.67 -0.08 16.06; H86 5.10 2.44 15.37; F87 5.73 1.57 17.53; H88 5.94 2.65 17.64; F89 6.28 3.75 17.49; H90 6.92 3.38 16.52", "the path's end": "Ge40 8.04 4.31 13.15; Ge45 6.01 -0.08 13.31; Ge49 5.95 0.72 15.72; Ge51 10.03 1.43 15.21; Ge57 8.30 3.09 15.21; H80 8.38 4.01 16.43; F84 7.33 -0.19 16.31; F85 4.52 -0.16 16.22; H86 5.04 2.31 15.13; F87 5.90 1.68 17.24; H88 5.97 3.19 17.69; F89 6.01 4.12 17.87; H90 6.94 2.37 15.29"}, "run_times": ["search for the lowest product with the learned potential PET-MAD and D3(BJ), 3 runs (86 to 90 atoms): 179 to 389 s each on 16 vCPUs (AMD EPYC, Intel Xeon).", "relaxations with the learned potential PET-MAD and D3(BJ) (86 atoms): 174 s on 8 vCPUs (AMD EPYC).", "search for the step's paths with the learned potential PET-MAD and D3(BJ) (90 atoms): 2,954 s on 16 vCPUs (Intel Xeon).", "starts for a second search with the learned potential PET-MAD and D3(BJ) (90 atoms): 206 s on 8 vCPUs (Intel Xeon).", "searches for saddles and their ends with a learned potential, and not DFT (90 atoms): 195 s on one shared H100.", "single points on a second search's paths with the learned potential PET-MAD and D3(BJ) (90 atoms): 35 s on 4 vCPUs (AMD EPYC).", "first guesses at the step's saddles with the learned potential PET-MAD and D3(BJ) (88 atoms): 239 s on 16 vCPUs (AMD EPYC).", "relaxations with a learned potential, and not DFT (88 atoms): 43 s on one shared H100.", "checks of the proposed structures with the learned potential PET-MAD and D3(BJ) (88 atoms): 20 s on 8 vCPUs (AMD EPYC).", "single points of a molecule or a capped cluster in HSE06-D3(BJ), ωB97M-V, r²SCAN+rVV10, in a triple-zeta basis, in PySCF, 5 runs (22 to 26 atoms): 227 to 270 s each on 16 vCPUs (AMD EPYC, Intel Xeon).", "single points of a molecule or a capped cluster in HSE06-D3(BJ), ωB97M-V, r²SCAN+rVV10, in a triple-zeta basis, in PySCF, 2 runs (2 atoms): 6 to 10 s each on 8 vCPUs (AMD EPYC)."]}